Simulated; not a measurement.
{"formula": "Tl2SnBr6", "space_group": "I4/m", "property": "Mössbauer parameters", "of": {"nucleus": "119Sn"}, "method": {"name": "r²SCAN+rVV10", "program": "dft", "known_error": "In our tests its isomer shifts missed 27 measured ones by 0.12 mm/s on average, and its splittings were typically a quarter off, and too large for tin(II)."}, "notes": ["The parameters are for atoms at rest. Velocities are for the γ ray of 23.87 keV. The splitting has the sign of eQVzz, for the excited level's tabulated quadrupole moment Q of −132 mb (Stone, IAEA, INDC(NDS)-0833, 2021).", "The isomer shift is against CaSnO₃ or SnO₂, from the density at the nucleus by a straight line that is fitted to the measured shifts of 27 sites. How well it ranks similar crystals hasn't been tested.", "Spin–orbit coupling is left out, which can move the gradients at and beside Tl and Sn. In our tests it moved some heavy elements' by next to nothing, and Bi's in Bi₂Se₃ by over half.", "The remaining notes are on the crystal's structure and ground state.", "Without spin–orbit coupling, the gap in r²SCAN+rVV10 of a halide of Tl or Pb is typically about 10% too narrow."], "structure": {"cell": {"a": 7.205, "c": 10.85}, "sites": [["Tl", "4d", 0, 0.5, 0.25], ["Sn", "2a", 0, 0, 0], ["Br", "4e", 0, 0, 0.2425], ["Br", "8h", 0.2084, 0.2958, 0]], "relaxed_in": "r²SCAN+rVV10", "starting_structure": "a calculated one, made by putting other elements into a structure from the Materials Project or the Crystallography Open Database and relaxing it with the learned potential PET-OMat"}, "values": {"sites": {"Sn": {"isomer_shift_mm_per_s": 1.05, "quadrupole_splitting_mm_per_s": -0.16, "Vzz_1e21_V_per_m2": 1.96, "asymmetry": 0, "Vzz_axis": "along c (towards a neighbouring Br)"}}}, "ground_state": {"method": "r²SCAN+rVV10", "program": "dft", "energy_above_hull_meV_per_atom": 0, "magnetic_order": "none"}, "notes_on_the_results": {"notes": ["By Löwdin's projections, Sn's valence shell holds 1.17 s and 1.91 p electrons, of which the p orbital along the axis of Vzz holds 0.63 electrons, and the two across it 0.64 each on average. These counts move charge from anions to cations, so they compare only between sites with like neighbours, and to about 0.03 electron. In our tests an imbalance of under 0.2 electron followed the gradient poorly. In a few test crystals an s electron was worth about +3.6 mm/s of shift, and a p electron −0.4."]}, "run_times": {"this_property": ["r²SCAN+rVV10 single point with electric field gradients (9 atoms, 5×5×5 k-mesh): 35 s on 4 vCPUs (Intel Xeon).", "r²SCAN+rVV10 single point (9 atoms, 5×5×5 k-mesh): 12 s on 4 vCPUs (AMD EPYC).", "Together these used 3.1 vCPU-minutes."]}}